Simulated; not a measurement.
{"formula": "La2Pd3PtSb4", "space_group": "P-4m2", "property": "plasma frequency and Fermi velocity", "method": {"name": "r²SCAN", "program": "The DFT code and BoltzTraP2 26.3.1", "known_error": "In our tests on 28 metals, its plasma frequencies missed the measured ones by 13% in the median and were mostly too high, most of all in the magnets Fe and FeSn, at 1.7 and 2.6 times the measured."}, "notes": ["BoltzTraP2 interpolated the bands from 1470 irreducible k-points. The sums over the Fermi surface are at 300 K, without spin–orbit coupling. The plasma frequency is Drude's, unscreened. All electrons are taken to have one mean free path λ, which isn't calculated. Correlations that make electrons heavier are left out."], "values": {"plasma_frequency_eV": 3.79, "rms_fermi_velocity_1e5_m_per_s": 6.26, "resistivity_times_mean_free_path_1e-16_ohm_m2": 22.4, "lowest_plasma_frequency_eV": 2.84, "highest_plasma_frequency_eV": 4.18, "resistivity_times_mean_free_path_along_best_axis_1e-16_ohm_m2": 18.4, "resistivity_times_mean_free_path_along_worst_axis_1e-16_ohm_m2": 40.1}, "structure": {"cell": {"a": 4.698, "c": 10.412}, "sites": [["La", "2g", 0, 0.5, 0.2398], ["Pd", "1a", 0, 0, 0], ["Pd", "2g", 0, 0.5, 0.6237], ["Pt", "1b", 0.5, 0.5, 0], ["Sb", "1c", 0.5, 0.5, 0.5], ["Sb", "1d", 0, 0, 0.5], ["Sb", "2g", 0, 0.5, 0.8734]], "relaxed_in": "r²SCAN", "starting_structure": "a calculated one from the Alexandria database"}, "ground_state": {"method": "r²SCAN", "program": "dft", "energy_above_hull_meV_per_atom": 23, "magnetic_order": "none"}, "notes_on_the_results": {"notes": ["The plasma frequency is 4.18 eV in the ab plane and 2.84 along c, with a root mean square of 3.79. On their own k-mesh, these sums have 0.32 states per eV and atom at the Fermi level.", "The resistivity times λ is 18.4 × 10⁻¹⁶ Ω m² in the ab plane and 40.1 along c, with a harmonic mean of 22.4."]}, "run_times": {"this_property": ["r²SCAN single point with band energies (10 atoms, 196 k-points, bands at 40 k-points): 30 s on 4 vCPUs (AMD EPYC).", "r²SCAN single point with band energies, 9 runs (10 atoms, 196 k-points): from 17 s (bands at 105 k-points) to 48 s (bands at 320 k-points) on 16 vCPUs (AMD EPYC), summing to 5.5 min.", "BoltzTraP2, band interpolation and Boltzmann transport, 5 runs (10 atoms): from 3 s (5 bands, 40 irreducible k-points) to 22 s (6 bands, 1,470 irreducible k-points) on 4 vCPUs (AMD EPYC), summing to 38 s.", "Together these used 93 vCPU-minutes."]}}